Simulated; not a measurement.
{"step": "Ru(Me-amd)2(CO)2* → Ru(CH3NC(CH3)NCH2)(Me-amd)(CO)2* + H*", "covered_by": "Me-amd*, 3 in the cell, or 1.8 a nm²", "abbreviations": {"Me-amd": "N,N'-dimethylacetamidinate, C4H9N2"}, "face": "Ru(10-15)", "about": "Part of a network of reactions for the thermal atomic layer deposition of Ru on itself. The slab was cut from the crystal at rev-vdW-DF2's lattice (a = 2.711, c = 4.276 Å), and is 7.2 Å thick, with its lowest 50% of atoms held. It has narrow (0001) terraces, between steps of both close-packed sorts. In rev-vdW-DF2's tests of this slab with Cl, CO and an adatom, a finer k-mesh than the energies' moved an energy of adsorption by up to 0.01 eV (0.6%), a wider cell (where the site was the same) by 0.01 eV (0.6%), and more held layers by 0.13 eV (7.0%), where the percentages are of those energies' mean size.", "method": "Plane-wave PAW DFT in our DFT code. rev-vdW-DF2 made the structures and vibrations, from starts that learned potentials proposed, and r²SCAN+rVV10, optB88-vdW and RPBE are single points on those structures. optB88-vdW is close kin to rev-vdW-DF2, so their agreement shows little. RPBE has no dispersion, so it binds large fragments too weakly, to the slab and to each other. A star marks what is adsorbed. Energies are electronic, with no zero-point energy unless they say so. PET-MAD ran with D3 dispersion. The slab is Ru100, with its lowest 50 atoms held, in a cell of 1.69 nm² by 25 Å, with a dipole correction. Its k-mesh is 2×2 shifted for structures and 2×2 shifted for energies, which are extrapolated from a Gaussian smearing of 0.2 eV. Each energy had a search for lower electronic states. rev-vdW-DF2's also tested for a magnet, and the other methods have spin only where it found one. In a bond or a structure the slab's atoms are marked (s) and the layer's (l), and z is from the slab's highest atom under the layer alone. Atoms count as bonded within 1.22 times the sum of their covalent radii plus 0.1 Å, and hollows of different stacking aren't told apart. Wavenumbers are with the slab held still, so by the reduced mass the stretch of a bond to one of its atoms is too low, by up to about half where that atom is much the lighter. The layer is held still too, so the stretch of a heavy atom's bond to one of its light atoms can be several times too low. The layer's copies are spectators, and whatever the equation names is added to them. Every structure has that same count, which stay whole on the slab but are arranged anew, and its energy is taken against the layer alone, as its own search arranged it, which needn't be the lowest way. What is added can squeeze the spectators into the rest of a small cell, which can cost more than on a wide face at this coverage. Only a metal atom that is added, bare or in a complex, may bond to spectators, and not if one of its ligands is their like. Any other bond to one counts as another species, and so as another step. Whether such a layer would form, or last at a process's temperature, isn't tested here. Each reactant and product is at its lowest found, in a cell of its own with the whole layer. But Ru(Me-amd)2(CO)2* was sought by landing the free molecule, so a lower form may lie behind a barrier. A path may pass through such a form, and the values still count from the given one.", "the_layer_alone_in_rev-vdW-DF2": {"copies_by_their_bonds": {"N to 1 Ru (×2)": 3}}, "search": "The learned potential PET-MAD began 18 scans and 40 guesses with the bonds half made, tried tops in 64 further arrangements of the spectators, and refined the lowest. DFT tried 2 of its lowest paths, and a lower one may exist. Moves between sites, of the spectators too, are taken to be faster than the step.", "known_errors": ["Against 15 barriers of small molecules on Ru, Rh, Ir and NiAl, derived from measurements (three are those of functionals that match molecular beams, one of them RPBE), the mean absolute error was 0.41 eV (46% of the mean size) in rev-vdW-DF2, 0.50 (55%) in r²SCAN+rVV10, 0.35 (39%) in optB88-vdW and 0.16 (18%) in RPBE. On average rev-vdW-DF2 put the 7 from the gas 0.56 eV (77%) too low, the 5 splittings on the surface 0.29 eV (31%) too low and the 3 recombinations 0.28 eV (22%) too high. In rev-vdW-DF2, 29 differences between them of over 0.2 eV (0.87 on average) were 58% off, and 86% had the right sign. So rev-vdW-DF2 missed our pass mark (0.2 eV and 25%, with differences under 50% off and 85% right in sign). RPBE met it. Trends between faces are barely tested. No measured case had a halogen, a precursor or a large ligand, or was on Mo or a silicide.", "In all 26 whole reactions that were checked against tabulated enthalpies (of metal halides, carbonyls and RuO₄), all four methods put the way from the gaseous precursor to the film too far uphill, by a mean 1.6 to 1.9 eV a molecule (47% to 57% of the mean size). Their spread doesn't show this error, and how it's shared among the steps is unknown.", "That check is of clean faces. Among spectators only two values were checked, water's binding among O on Ru and CO's barrier to burning among O on Rh (with 0.44 of a layer, against the measured 0.5), and the mean absolute error was 0.18 eV (20% of the mean size) in rev-vdW-DF2, 0.33 (37%) in r²SCAN+rVV10, 0.18 (21%) in optB88-vdW and 0.27 (30%) in RPBE. These are too few for a pass.", "A lower arrangement may exist. A fragment that is no step's reactant has seldom had such a start.", "Of 161 random states and tops on covered faces, a search twice as long from another seed found one lower by over 0.1 eV for 29 (18%), by 1.12 eV at most, and only a higher one for 25. It found one for 1 of the 2 that had none.", "In 14 random cases with no spin in the narrower cells, VASP's r²SCAN+rVV10 gave the saddles' heights over their two ends within 0.008 eV of this program's on average (1.0% of their mean size), and 0.04 eV at worst."], "outcome": "The top is a saddle that was converged on DFT's forces, with a negative curvature along its mode. DFT relaxations from its two sides gave the structures before and after it. Those could stop at 0.05 eV/Å, so either may be a shelf and no true minimum.", "top_above_the_reactants_eV": {"covered": {"rev-vdW-DF2": 0.7, "r²SCAN+rVV10": 0.76, "optB88-vdW": 0.82, "RPBE": 0.78, "range": "0.12 eV, 16% of their mean size (0.12 eV without RPBE)"}, "clean": {"rev-vdW-DF2": 0.73, "r²SCAN+rVV10": 0.82, "optB88-vdW": 0.87, "RPBE": 0.93}}, "top_above_the_free_molecule_eV": {"covered": {"rev-vdW-DF2": -3.32, "r²SCAN+rVV10": -4.04, "optB88-vdW": -3.28, "RPBE": 1.76, "range": "5.80 eV, 187% of their mean size (0.76 eV without RPBE)", "signs": "differ, but only by RPBE's"}, "clean": {"rev-vdW-DF2": -4.94, "r²SCAN+rVV10": -5.62, "optB88-vdW": -4.67, "RPBE": -0.96}}, "rise_of_the_top_from_the_clean_face_eV": {"rev-vdW-DF2": 1.62, "r²SCAN+rVV10": 1.58, "optB88-vdW": 1.4, "RPBE": 2.72, "range": "1.32 eV, 72% of their mean size (0.22 eV without RPBE)", "signs": "agree"}, "entrance": "PET-MAD pressed the molecule through the layer onto the slab and lifted it off in several ways, and DFT relaxed only the highest point of the lowest one or two, with the height of its centre held and springs that keep its bonds from stretching far, which can raise it. A point whose layer then moved by over 0.8 Å is passed over, so the easiest way in may be lower. It lay 5.3 Å from the slab, and at -0.21 eV against the free molecule in rev-vdW-DF2. So no clear barrier over the gas was seen, but the potential may hide one further in. The layer moved by up to 0.7 Å in that relaxation, so a point further in may lie higher.", "rates": {"about": "By transition-state theory, at kT/h over the highest in free energy of the top and the two sides, with no tunnelling, diffusion or count of equivalent paths. Where two fragments meet, a constant is per site, and is to be multiplied by both coverages. The adsorbate's atoms vibrate harmonically on a rigid slab, with imaginary modes and those under 50 cm⁻¹ raised to that, which understates the entropy of what is loosely bound. They leave out the layer's own vibrations and the entropy of its arrangements. The products apart have no energy here, so no rise to them is counted.", "°C": [200, 300, 400], "forward": {"rev-vdW-DF2_zero_point_change_to_the_top_eV": -0.2, "rev-vdW-DF2_prefactor_over_the_top_at_300_°C_per_s": "8.3e+12", "log10_rate_constant_per_s": {"rev-vdW-DF2": [7.5, 8.5, 9.2], "r²SCAN+rVV10": [6.8, 8.0, 8.8], "optB88-vdW": [6.2, 7.5, 8.4], "RPBE": [6.6, 7.8, 8.6], "range": [1.3, 1.0, 0.8], "range_without_RPBE": [1.3, 1.0, 0.8]}}, "from_the_gas": {"about": "Of an ideal gas that is trapped at every collision, and then either leaves or takes this step, on 15 sites a nm². It assumes a free way to where the path begins, which may be a ready hole in the layer, so the real chance may be orders of magnitude lower.", "collisions_per_site_and_s_at_10_Pa": [4500.0, 4100.0, 3700.0], "log10_chance_per_collision_if_the_way_in_is_free": {"rev-vdW-DF2": [0.0, 0.0, 0.0], "r²SCAN+rVV10": [0.0, 0.0, 0.0], "optB88-vdW": [0.0, 0.0, 0.0], "RPBE": [-29.9, -26.9, -24.7], "range": [29.9, 26.9, 24.7], "range_without_RPBE": [0.0, 0.0, 0.0]}}}, "in_rev-vdW-DF2": {"apart": {"Ru(Me-amd)2(CO)2*": "Ru to 2 Ru; N to 1 Ru (×4); C to 1 Ru (×2); O to 1 Ru"}, "along_the_path": {"before": {"eV_against_the_top_on_the_structures_mesh": -0.69, "parting_C28–H30_Å": 1.11, "bonded": "Ru to 2 Ru; N to 1 Ru (×4); C to 1 Ru (×2); O to 1 Ru"}, "top": {"eV_against_the_top_on_the_structures_mesh": 0.0, "parting_C28–H30_Å": 1.56, "bonded": "Ru to 2 Ru; N to 1 Ru (×4); C to 1 Ru (×3); H to 2 Ru; O to 1 Ru"}, "after": {"eV_against_the_top_on_the_structures_mesh": -0.26, "parting_C28–H30_Å": 2.14, "bonded": "Ru to 2 Ru; N to 1 Ru (×4); C to 1 Ru (×3); H to 3 Ru; O to 1 Ru"}}, "at_the_top": {"bonds_to_the_slab_Å": {"Ru1–Ru(s)": [2.7, 2.77], "N6–Ru(s)": [2.11], "C7–Ru(s)": [2.2], "N12–Ru(s)": [2.05], "N21–Ru(s)": [2.07], "N27–Ru(s)": [2.19], "C28–Ru(s)": [2.34], "H30–Ru(s)": [1.75, 1.99], "C32–Ru(s)": [2.03], "O33–Ru(s)": [2.09]}, "own_bonds_Å": {"Ru1–N6": 2.08, "C2–N6": 1.46, "N6–C7": 1.41, "C7–C8": 1.5, "Ru1–N12": 2.48, "C7–N12": 1.42, "N12–C13": 1.46, "C17–N21": 1.46, "N21–C22": 1.33, "C22–C23": 1.51, "Ru1–N27": 2.29, "C22–N27": 1.39, "N27–C28": 1.47, "Ru1–C32": 1.92, "C32–O33": 1.25, "Ru1–C34": 1.86, "C34–O35": 1.17}, "bader_charge_e": -1.39, "bader_charges_e": {"Ru1": 0.8, "C2": 0.35, "N6": -1.01, "C7": 0.62, "C8": 0.02, "N12": -1.0, "C13": 0.32, "C17": 0.33, "N21": -1.1, "C22": 0.92, "C23": 0.02, "N27": -1.03, "C28": 0.15, "C32": 0.52, "O33": -1.14, "C34": 0.8, "O35": -1.16}, "work_function_eV": {"the_layer_alone": 3.34, "with_it": 3.13}, "wavenumbers_cm-1": "913i 50 69 72 94 97 115 136 151 157 159 171 181 186 202 213 224 234 239 248 261 270 276 283 293 305 312 329 330 367 403 420 431 447 464 473 495 503 508 511 533 544 566 586 615 623 733 736 825 893 941 987 991 998 1020 1057 1067 1084 1089 1095 1114 1124 1130 1144 1217 1234 1293 1300 1341 1343 1368 1374 1379 1384 1399 1406 1407 1408 1415 1420 1424 1425 1438 1447 1453 1474 1481 1863 2831 2869 2895 2897 2899 2922 2946 2975 2981 2991 3025 3038 3046 3047 3049 3075 3078", "to_the_nearest_spectators_Å": ["H5–H(l) 1.95", "H19–H(l) 2.02", "C28–N(l) 2.74"], "structure_Å": "Ru1 0.00 0.00 1.76; C2 0.74 -2.83 2.74; H3 0.54 -2.55 3.79; H4 1.78 -2.58 2.49; H5 0.61 -3.91 2.60; N6 -0.13 -2.08 1.85; C7 -1.50 -2.34 1.75; C8 -2.14 -3.54 2.40; H9 -1.49 -4.42 2.30; H10 -3.09 -3.78 1.90; H11 -2.33 -3.36 3.48; N12 -2.21 -1.12 1.64; C13 -3.59 -1.11 2.12; H14 -4.05 -0.14 1.89; H15 -4.20 -1.87 1.60; H16 -3.63 -1.29 3.21; C17 -3.43 2.22 2.82; H18 -3.21 1.49 3.62; H19 -4.39 1.95 2.37; H20 -3.54 3.22 3.28; N21 -2.41 2.21 1.78; C22 -1.15 2.39 2.15; C23 -0.84 2.92 3.54; H24 0.20 2.74 3.83; H25 -1.49 2.46 4.29; H26 -1.02 4.01 3.56; N27 -0.12 2.23 1.23; C28 1.09 3.00 1.52; H29 1.88 2.37 1.94; H30 1.03 3.96 0.29; H31 0.88 3.85 2.19; C32 1.73 0.07 0.93; O33 2.85 0.43 1.36; C34 0.61 0.20 3.50; O35 1.13 0.30 4.55; Ru(s) 0.87 -0.42 -0.84; Ru(s) -1.80 -0.36 -0.22; Ru(s) -0.45 -2.66 -0.15; Ru(s) -3.05 2.11 -0.18; Ru(s) -0.53 1.93 -0.89; Ru(s) 2.76 3.73 0.04; Ru(s) 0.79 4.19 -1.68; Ru(s) 4.09 1.33 -0.06; H(l) 0.25 -5.72 3.20; H(l) -5.85 2.73 1.21; N(l) 3.40 4.41 1.95"}}, "notes": ["Ru(Me-amd)2(CO)2* is bound differently on the clean face (Ru to 2 Ru; N to 1 Ru (×3); C to 1 Ru (×3); N to 2 Ru; O to 1 Ru), so the two faces' values are of unlike states.", "In RPBE the reactant lies above the free molecule at this structure, so barriers and rates from that state mean little there."], "doubts": ["Some of these results are doubtful; see the notes after them."], "notes_on_the_results": {"doubts": ["In rev-vdW-DF2 1 of 4 starts of Ru(Me-amd)2(CO)2* on the clean face didn't stay as they were. The lowest of those became Ru(Me-amd)(CO)2* + Me-amd*, 0.19 eV below the given state, which may be short-lived."]}, "run_times": ["a search for a fragment's layers with the learned potential PET-MAD (220 atoms): 7,335 s on 16 vCPUs (AMD EPYC).", "anneals by molecular dynamics, and relaxations with a learned potential, and not DFT (145 atoms): 149 s on one shared H100.", "relaxations with a learned potential, and not DFT (145 atoms): 2 s on one shared H100.", "rev-vdW-DF2 relaxation of a slab in our DFT code, 4 runs (145 atoms): 814 to 1,295 s each on 16 vCPUs (AMD EPYC).", "rev-vdW-DF2 single point on a slab in our DFT code, with a search for lower electronic states, 3 runs (145 to 180 atoms): 75 to 843 s each on 16 vCPUs (AMD EPYC).", "a search for a fragment's poses with the learned potential PET-MAD (135 atoms): 2,408 s on 16 vCPUs (AMD EPYC).", "a search for a step's saddles with the learned potential PET-MAD, 2 runs (135 to 180 atoms): 2,043 to 2,768 s each on 16 vCPUs (AMD EPYC, Intel Xeon).", "a search for a fragment's poses among spectators with the learned potential PET-MAD (180 atoms): 3,581 s on 16 vCPUs (AMD EPYC).", "rev-vdW-DF2 search for a saddle and its ends in our DFT code, with the learned potential PET-MAD choosing the steps (180 atoms): 1,856 s on 16 vCPUs (AMD EPYC).", "r²SCAN+rVV10 single point on a slab in our DFT code, with a search for lower electronic states, 2 runs (145 to 180 atoms): 287 to 401 s each on 16 vCPUs (AMD EPYC, Intel Xeon).", "optB88-vdW single point on a slab in our DFT code, with a search for lower electronic states, 2 runs (145 to 180 atoms): 97 to 313 s each on 16 vCPUs (AMD EPYC, Intel Xeon).", "RPBE single point on a slab in our DFT code, with a search for lower electronic states, 2 runs (145 to 180 atoms): 57 to 59 s each on 16 vCPUs (AMD EPYC).", "rev-vdW-DF2 force constants of an adsorbate by finite differences in our DFT code, 6 runs (180 atoms): 1,672 to 2,837 s each on 16 vCPUs (AMD EPYC, Intel Xeon)."]}